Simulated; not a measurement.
{"formula": "BaMoO4", "space_group": "I4_1/a", "property": "Bader charges", "method": {"name": "r²SCAN, with Bader's analysis of the density", "program": "our DFT code", "known_error": "In our tests on over 100 crystals, our DFT code's and VASP's mean charges of an element differed by 0.01 e in the median, and by about 0.3 e at most, in perchlorates, where our DFT code's match a calculation with all the electrons."}, "notes": ["A Bader charge is not an oxidation state: in a salt it's usually smaller, and in an alloy it also counts how the atoms share the space.", "Our own script averages the atoms' charges, and gives any maximum of the density on a bond between two like atoms of a non-metal or metalloid to those atoms.", "The remaining notes are on the crystal's structure and ground state.", "In a wide-gap oxide of Ti, V, Nb, Ta, Mo or W, the gap in r²SCAN is typically 0 to 15% below the measured edge of absorption, by our tests."], "caution": "The crystal's structure or ground state is in some doubt; see the notes after the results.", "structure": {"origin_choice": 2, "cell": {"a": 5.615, "c": 12.761}, "sites": [["Ba", "4a", 0, 0.25, 0.125], ["Mo", "4b", 0, 0.25, 0.625], ["O", "16f", 0.1209, 0.0177, 0.7025]], "relaxed_in": "r²SCAN", "starting_structure": "a measured one from the Crystallography Open Database"}, "values": {"mean_charges_e": {"Ba": 1.69, "Mo": 2.72, "O": -1.1}, "mean_basin_volumes_Å3": {"Ba": 23.9, "Mo": 10.5, "O": 16.5}}, "ground_state": {"method": "r²SCAN", "program": "our DFT code", "energy_above_hull_meV_per_atom": 0, "magnetic_order": "none"}, "notes_on_the_results": {"notes": ["The remaining notes are on the crystal's structure and ground state.", "Learned potentials relaxed some other structures of this formula and put them higher, and DFT didn't calculate them, so one may still be lower."]}, "run_times": {"this_property": ["Our DFT code, r²SCAN single point with Bader charges (12 atoms, 200 k-points): 16 s on 4 vCPUs (Intel Xeon)."]}}